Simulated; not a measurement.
{"formula": "UIr3B2", "space_group": "P6/mmm", "property": "optical response and colour of a metal", "method": {"name": "r²SCAN", "program": "dft", "known_error": "In our tests on 21 metals, its reflectance near 633 nm missed the measured one by 4 percentage points in the median, but by 19 to 28 in copper, TiN and AuAl₂, and in an earlier test by 38 in VN."}, "notes": ["The spectrum is that of independent particles, without local fields or spin–orbit coupling. The free electrons' damping isn't calculated, but taken as 0.1 eV. The transitions between bands are smeared by 0.1 eV, and their lifetimes, which would smooth peaks and dips, are left out.", "A reflectance is a flat surface's at normal incidence, and the colour is that of its mirror reflection in daylight. They and ε are means over polarisations. The film is free-standing and has that mean ε, and the sunlight is AM1.5G. The sphere is far smaller than the wavelength, and a value for a range is a mean over photon energy.", "These are the figures of the magnetic order that is given, and can change much with that order. The plasma energy and colour can be far off if the moments are false. Correlation, which makes the electrons of a narrow f band heavier, is left out, so the real plasma energies are probably lower. r²SCAN misplaces the f levels of uranium, so the transitions from or to them are unreliable.", "The lowest plasmon is taken as the first energy at which ε₁ rises through zero with an ε₂ under 2, or under 5 if that zero is sharp. The strongest peak of energy loss can lie far higher. Over 8 eV ε₁ often grazes zero, so the plasmon can be many eV wide, and another zero could have counted. Its energy hasn't been tested against measurement.", "The remaining notes are on the crystal's structure and ground state.", "A partly filled 5f shell has several states in r²SCAN, and a calculation can end in one that is up to 0.1 eV per atom above the lowest, with another gap and another ranking of the magnetic orders. In our tests, r²SCAN's volumes for metals with moments on uranium ran from 4% too small to 7% too large.", "DFT can miss strong correlation in the 5f bands of uranium, so the real states at the Fermi level may be quite different.", "r²SCAN can give a metal moments that are too large, or that the real one lacks, and can choose the wrong order."], "caution": "The crystal's structure or ground state is in some doubt; see the notes after the results.", "structure": {"cell": {"a": 5.418, "c": 3.194}, "sites": [["U", "1a", 0, 0, 0], ["Ir", "3g", 0.5, 0, 0.5], ["B", "2c", "1/3", "2/3", 0]], "relaxed_in": "r²SCAN", "starting_structure": "a measured one from the Crystallography Open Database"}, "values": {"unscreened_plasma_energy_of_free_electrons_eV": 3.85, "polarisation_of_plasmon_and_onset": "along c", "lowest_plasmon_eV": 17.54, "interband_onset_eV": null, "reflectance_percent": {"450 nm": 55, "550 nm": 57, "633 nm": 59, "650 nm": 59}, "permittivity_at_633_nm": {"ε1": 4.5, "ε2": 24}, "interband_ε2": {"0.5 eV": 65, "0.75 eV": 69, "1 eV": 42, "1.25 eV": 27, "1.5 eV": 23, "2 eV": 24, "3 eV": 18, "5 eV": 8.5}, "colour_CIELAB": {"L*": 80, "a*": 1, "b*": 2, "C*": 2}, "sunlight_absorbed_by_an_opaque_piece_percent": 40, "daylight_through_a_10_nm_film_percent": 20, "width_of_hyperbolic_range_eV": null, "absorption_of_a_small_sphere_in_water_um2_per_um3": {"400 to 700 nm": 12, "700 to 1350 nm": 3.7}, "mean_interband_ε2_from_800_to_2500_nm": 44}, "ground_state": {"method": "r²SCAN", "program": "dft", "energy_above_hull_meV_per_atom": 0, "magnetic_order": "antiferromagnetic", "kind_of_order_is_decided_in_this_method": false}, "notes_on_the_results": {"notes": ["The free electrons' plasma energy is 3.85 eV (2.2 across c and 5.9 along c). The plasmon is given for light polarised along c, where the crystal conducts best. That polarisation's ε₁ first rises through zero at 3.41 eV, but with an ε₂ of 6.9 that is too damped to count as a plasmon. The lowest zero that is sharp, or has little loss, is the plasmon at 17.54 eV.", "For light polarised along c, the ε₂ of the transitions between bands is already over 1 at 0.3 eV, the lowest energy that is looked at, so no onset is given. A clear window, in which it stays under 1 just above the plasmon, is looked for only where the plasmon lies under 5 eV.", "At 633 nm, by axis, ε is 14 + 26i across c and −15 + 18i along c. Depending on the polarisation, the reflectance runs from 51 to 71%, a contrast of 20 points.", "The absorption of a small sphere of it in water has no strong, clear peak between 0.5 and 5 eV, but rises to 48 μm² per μm³ by 5 eV. The sphere's plasmon needs ε₁ near −3.5 and a small ε₂.", "From 0.3 eV, the lowest energy that is looked at, to 3.27 eV, ε₁ is negative for one polarisation and positive for another, and that is the widest of several such stretches. But to count as hyperbolic it has to be larger in size than ε₂ in both, and no such range is 0.05 eV wide. Within that stretch it comes nearest at 1.56 eV, where ε is 16 + 21i across c and −22 + 27i along c.", "The order of its spins splits polarisations that the structure makes alike, so its contrast between polarisations and any hyperbolic range may owe something to that order, and aren't given as values.", "The remaining notes are on the crystal's structure and ground state.", "The ground state's moments on uranium are the spins alone, without the orbital moments that spin–orbit coupling brings. The real moments on uranium, and their order, may be quite different, and in many such metals they vanish.", "The magnetic order is undecided, since the lowest states are too close to rank with confidence."]}, "run_times": {"this_property": ["r²SCAN single point with independent-particle optics (12 atoms, 800 k-points, 105 empty bands, spin-polarised): 23 min on 16 vCPUs (AMD EPYC)."]}}